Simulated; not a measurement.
{"formula": "Sb2Te", "space_group": "P-3m1", "property": "dilute substitutional solute", "of": {"solute": "La"}, "method": {"name": "r²SCAN+rVV10 supercell, relaxed in a fixed cell and corrected for its strain", "program": "dft", "known_error": "In pure non-magnetic metals, plain r²SCAN missed 22 measured heats of solution by 0.13 eV on average and up to 0.5, 32 changes of volume by 0.6 Å³ and up to 3.8, with transition metals' the worst, and 18 bindings with a vacancy by 0.07 eV and up to 0.2, and all three heats at saturation were 0.3 to 0.7 eV too high; no compound was checked."}, "notes": ["One atom of La took the place of one of Sb or Te in a supercell of 63 atoms that repeats every 11.4 Å, and the atoms were relaxed in the fixed cell. Each of five unlike sites was calculated.", "An element's sites are numbered in the order in which the structure lists them.", "The values leave out spin–orbit coupling."], "caution": "Some of these results are doubtful; see the notes after them.", "values": {"replaces": "Sb", "site": ["Sb", "2d", "1/3", "2/3", 0.11], "heat_of_solution_from_its_element_eV": -3.49, "chemical_potential_of_the_replaced_atom_for_that_heat_from_its_element_eV": 0.0, "heat_of_solution_at_saturation_eV": 1.0, "change_of_volume_Å3_per_solute_atom": 12.1}, "structure": {"cell": {"a": 4.31, "c": 17.787}, "sites": [["Sb", "2c", 0, 0, 0.3489], ["Sb", "2d", "1/3", "2/3", 0.11], ["Sb", "2d", "1/3", "2/3", 0.4343], ["Te", "1a", 0, 0, 0], ["Te", "2d", "1/3", "2/3", 0.7948]], "relaxed_in": "r²SCAN+rVV10", "starting_structure": "a calculated one from the Materials Project"}, "ground_state": {"method": "r²SCAN+rVV10", "program": "dft", "energy_above_hull_meV_per_atom": 6, "magnetic_order": "none"}, "notes_on_the_results": {"notes": ["Its heat of solution on Sb2 is −3.49 eV, counted from double hcp La (space group P6_3/mmc), so dissolving it gives off heat. That is for the growth of the host that favours the solute most, with a chemical potential, counted from the element at 0 K, of 0.00 eV for Sb, in equilibrium with elemental Sb. The heat would be −1.82 eV on Sb1, −1.38 eV on Sb3, −1.22 eV on Te2 and −0.39 eV on Te1, in the growth that favours each. At saturation the heat on Sb2 is 1.00 eV, with chemical potentials, counted from the elements at 0 K, of −4.49 eV for La and 0.00 eV for Sb, in equilibrium with elemental Sb, solid Sb₈Te₉ and solid LaTe₂ from the Materials Project. The higher the heat at saturation, the less dissolves.", "With the La on Sb2, relaxing moves the nearest atoms: 6 Te by 0.09 Å outwards on average. The La ends 0.10 Å off the site, and as nearest neighbours has 6 Te at 3.18 Å. By the cell's stress and the host's bulk modulus, each atom of La would swell the crystal by 12.1 Å³, or 38% of a mean atom's volume. The solute is set against the supercell relaxed without it, which lies 0.02 eV above the undistorted crystal. This state has no moments, and no run started with one on the solute.", "On Sb1 the La would change the volume by +8.8 Å³, ends 0.57 Å off the site, and has 3 Te at 3.22 Å and 3 Sb at 3.28 Å. On Sb3 it would change the volume by +4.3 Å³, ends 0.65 Å off the site, and has 6 Sb at 3.19 to 3.26 Å. On Te2 it would change the volume by −0.2 Å³, ends 0.82 Å off the site, and has 6 Sb at 3.20 to 3.34 Å. On Te1 it would change the volume by +3.1 Å³, ends 1.45 Å off the site, and has 6 Sb at 3.19 to 3.51 Å and 3 Te at 3.20 to 3.46 Å.", "No site between the atoms was calculated. Each cell was relaxed again after the La had been pushed 0.3 Å off its place, so that no symmetry could hold it. That lowered the cell's energy by 1.21 eV for the lone La on Te1, and the results above are for that form. A lower form may still have been missed. Zero-point motion and the entropy of vibrations are left out.", "Only the neutral solute was calculated. The host's bands only touch or overlap slightly, so the real crystal may have a gap, and a charged solute may then cost less.", "The remaining notes are on the crystal's structure and ground state.", "The ground state's bands, in r²SCAN+rVV10, touch or overlap only slightly, and that functional can close a real gap."]}, "run_times": {"this_property": ["Choice of a supercell: 4 s on 16 vCPUs (Intel Xeon).", "r²SCAN+rVV10 single point, 3 runs (9 atoms, 168 k-points): 12 to 13 s each on 4 vCPUs (AMD EPYC), summing to 38 s.", "r²SCAN+rVV10 single point, 18 runs (63 atoms): from 39 s (24 k-points) to 2.7 min (9 k-points, spin-polarised) on 16 vCPUs (AMD EPYC), summing to 21 min.", "r²SCAN+rVV10 relaxation in a fixed cell, 16 runs (63 atoms, 9 k-points): from 38 s (7 steps) to 4.2 min (15 steps) on 16 vCPUs (AMD EPYC), summing to 26 min.", "Together these used 13 vCPU-hours.", "Its runs, timed or not, include those on the perfect crystal, but not any shared ones behind its elements' energies and its competing phases."]}}